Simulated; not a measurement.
{"material": "amorphous Al₀.₈Y₀.₂O₁.₅ on GaAs", "family": "amorphous insulators on silicon, germanium and other cubic channels", "design": {"channel": "GaAs", "host": "Al", "guest": "Y", "share": 0.2, "nitrogen": 0}, "what": "one periodic stack of amorphous Al₀.₈Y₀.₂O₁.₅ and GaAs(001), with two interfaces", "formula": "Al48Ga48Y12As40O102", "method": "A stack is periodic, with two abrupt interfaces on GaAs(001), and has no native oxide, interlayer, hydrogen or fixed charge. Both of the channel's faces end in Ga. The insulator has just enough extra anions to take the electrons of the faces' cut bonds. The insulator was melted and quenched between the faces by the learned potential PET-MAD, with every mass set to 25 u, under restraints that keep the channel whole, its back bonds free of anions, the anions apart and the film unpolarised. Then r²SCAN relaxed it for up to about eight steps at one k-point, with the channel's inner planes held, and lined up the two sides by the potentials at their atoms. The insulator's edges are medians over 6 cells of the glass alone, which PET-MAD quenched and r²SCAN relaxed. They are from PBE0 with 1/ε∞ of exact exchange, in one snapshot of PET-MAD's zero-point and 300 K vibrations. The channel's edges are HSE06's at r²SCAN's lattice, with the valence edge raised as spin–orbit coupling raises r²SCAN's. The code is our DFT code, but for the channel's lattice and spin–orbit shift and the glass's ε∞, which are VASP's.", "check_against_measurements": {"summary": "This method failed its check, against internal photoemission from one group on 12 channels and photoemission from seven groups on silicon. Between channels, a change in the insulator's conduction edge over the channel's valence edge was 0.68 eV off (root mean square), where 0.5 was allowed and predicting no change gives 0.70. A change of insulator was 0.69 eV off for electrons, against 0.64, and 0.87 for holes, against 0.92. Without silica, both were about twice as far off as predicting no change. Against internal photoemission, the conduction edges of insulators other than silica lay 0.5 eV too low on silicon, on average, and 0.5 eV too high on germanium. Barriers for holes were 0.7 eV too high on average, and Al₂O₃'s and HfO₂'s on silicon 0.9 to 2.3 eV too high. Nine of the alloy channels weren't compared, SiGe among them. The channel's gap, which the barrier for electrons subtracts, is unchecked, as are the density, the permittivity and the bonds.", "properties": {}}, "caveats": ["The potential feels no long-range field, and it sets where the ions near the interface end up, and so the interface's dipole. Melting eight pairs again in r²SCAN moved their mean barriers by up to 0.7 eV, and the standard errors leave that out.", "A stack has a gap if r²SCAN gives it over 0.3 eV at its one k-point. The others are averaged in, and the mean is unsound if they are the majority.", "By our own rule, a cell is partly crystallised if its cations' strongest Bragg peak is over half a perfect crystal's. Glassy ones have 0.15 to 0.4 of it, and some lie between.", "The hybrid's gaps of these glasses can miss those of real films by about 2 eV either way. Silica's is 9.9 eV against a measured 8.9 (Afanas'ev and Stesmans, 2000)."], "against_photoemission": "This very pair wasn't compared. In the check's Al₂O₃ on GaAs, the insulator's conduction edge over the channel's valence edge is 0.12 eV below one group's measured value, and the barrier for holes is 1.19 eV above what follows from that group's gap of the insulator. This design may miss by another amount.", "this_stack": {"electron_barrier_ev": 2.187, "hole_barrier_ev": 3.474, "r2scan_gap_at_one_k_point_ev": 1.52}, "mean_of_all_stacks": {"electron_barrier_ev": 2.102, "hole_barrier_ev": 3.559, "percent_with_a_gap": 100.0}, "partly_crystallised": false, "strongest_bragg_peak_of_the_cations": 0.196, "mean_atom_of_the_channel_faces": {"bonds_to_insulator_anions": 2.062, "bonds_to_insulator_cations": 0.188, "bonds_along_the_face": 0.0, "share_with_under_four_bonds": 0.0}, "largest_force_left_ev_angstrom": 0.086, "quench_ps": 13.8, "structure_from_learned_potential": {"lattice_angstrom": [[11.336, 0.0, 0.0], [0.0, 11.336, 0.0], [0.0, 0.0, 31.803]], "sites_fractional": [["Ga", 0.9521, 0.9778, 0.4571], ["Ga", 0.305, 0.2974, 0.4527], ["Ga", 0.0084, 0.5169, 0.4428], ["Ga", 0.3059, 0.7939, 0.4524], ["Ga", 0.5171, 0.0085, 0.4285], ["Ga", 0.7823, 0.3034, 0.4416], ["Ga", 0.5112, 0.5056, 0.4529], ["Ga", 0.792, 0.7439, 0.4441], ["As", 0.1423, 0.3798, 0.4079], ["As", 0.3823, 0.1493, 0.3971], ["As", 0.1223, 0.8804, 0.4128], ["As", 0.389, 0.6371, 0.4068], ["As", 0.6287, 0.3909, 0.3988], ["As", 0.8789, 0.1311, 0.4038], ["As", 0.6466, 0.8663, 0.3996], ["As", 0.8884, 0.6263, 0.3929], ["Ga", 0.0093, 0.2498, 0.359], ["Ga", 0.2468, 0.006, 0.3606], ["Ga", 0.0137, 0.7639, 0.3571], ["Ga", 0.2558, 0.5075, 0.3595], ["Ga", 0.5114, 0.2624, 0.3538], ["Ga", 0.7588, 0.0088, 0.3561], ["Ga", 0.5056, 0.7535, 0.3563], ["Ga", 0.7524, 0.5049, 0.3535], ["As", 0.125, 0.125, 0.3119], ["As", 0.375, 0.375, 0.3119], ["As", 0.125, 0.625, 0.3119], ["As", 0.375, 0.875, 0.3119], ["As", 0.625, 0.125, 0.3119], ["As", 0.875, 0.375, 0.3119], ["As", 0.625, 0.625, 0.3119], ["As", 0.875, 0.875, 0.3119], ["Ga", 0.0, 0.0, 0.2673], ["Ga", 0.25, 0.25, 0.2673], ["Ga", 0.0, 0.5, 0.2673], ["Ga", 0.25, 0.75, 0.2673], ["Ga", 0.5, 0.0, 0.2673], ["Ga", 0.75, 0.25, 0.2673], ["Ga", 0.5, 0.5, 0.2673], ["Ga", 0.75, 0.75, 0.2673], ["As", 0.125, 0.375, 0.2228], ["As", 0.375, 0.125, 0.2228], ["As", 0.125, 0.875, 0.2228], ["As", 0.375, 0.625, 0.2228], ["As", 0.625, 0.375, 0.2228], ["As", 0.875, 0.125, 0.2228], ["As", 0.625, 0.875, 0.2228], ["As", 0.875, 0.625, 0.2228], ["Ga", 0.0, 0.25, 0.1782], ["Ga", 0.25, 0.0, 0.1782], ["Ga", 0.0, 0.75, 0.1782], ["Ga", 0.25, 0.5, 0.1782], ["Ga", 0.5, 0.25, 0.1782], ["Ga", 0.75, 0.0, 0.1782], ["Ga", 0.5, 0.75, 0.1782], ["Ga", 0.75, 0.5, 0.1782], ["As", 0.125, 0.125, 0.1337], ["As", 0.375, 0.375, 0.1337], ["As", 0.125, 0.625, 0.1337], ["As", 0.375, 0.875, 0.1337], ["As", 0.625, 0.125, 0.1337], ["As", 0.875, 0.375, 0.1337], ["As", 0.625, 0.625, 0.1337], ["As", 0.875, 0.875, 0.1337], ["Ga", 0.9941, 0.0057, 0.0861], ["Ga", 0.247, 0.2538, 0.089], ["Ga", 0.002, 0.4973, 0.0904], ["Ga", 0.2488, 0.7581, 0.0867], ["Ga", 0.4977, 0.9959, 0.0867], ["Ga", 0.7466, 0.2528, 0.0881], ["Ga", 0.4885, 0.5088, 0.0906], ["Ga", 0.7491, 0.7514, 0.0876], ["As", 0.1305, 0.3854, 0.0434], ["As", 0.3589, 0.12, 0.0442], ["As", 0.1195, 0.8801, 0.0399], ["As", 0.379, 0.6352, 0.0414], ["As", 0.605, 0.3793, 0.0484], ["As", 0.8742, 0.1406, 0.0401], ["As", 0.6237, 0.8718, 0.0386], ["As", 0.8731, 0.6143, 0.0472], ["Ga", 0.0188, 0.2611, 0.9952], ["Ga", 0.2124, 0.0364, 0.9944], ["Ga", 0.002, 0.7316, 0.0028], ["Ga", 0.2327, 0.5325, 0.9982], ["Ga", 0.4954, 0.2392, 0.0056], ["Ga", 0.7262, 0.0295, 0.9997], ["Ga", 0.5292, 0.7175, 0.9907], ["Ga", 0.7297, 0.4981, 0.0053], ["O", 0.6943, 0.9017, 0.731], ["O", 0.8721, 0.577, 0.9165], ["Y", 0.6135, 0.1464, 0.6736], ["Al", 0.4363, 0.657, 0.7044], ["Al", 0.9371, 0.547, 0.5883], ["Y", 0.0704, 0.2944, 0.8826], ["O", 0.4929, 0.0001, 0.695], ["O", 0.8939, 0.7837, 0.9618], ["O", 0.652, 0.4406, 0.4907], ["O", 0.1288, 0.0579, 0.5806], ["Al", 0.1867, 0.4319, 0.5717], ["Al", 0.8293, 0.6614, 0.7652], ["O", 0.2823, 0.1927, 0.4973], ["Al", 0.7499, 0.7915, 0.527], ["O", 0.7985, 0.835, 0.5767], ["O", 0.6602, 0.9763, 0.6313], ["Y", 0.4859, 0.8359, 0.8751], ["O", 0.9565, 0.3926, 0.673], ["O", 0.6971, 0.3978, 0.679], ["Y", 0.7043, 0.6157, 0.8498], ["Al", 0.3734, 0.0656, 0.4879], ["O", 0.7583, 0.2153, 0.4896], ["O", 0.3203, 0.9836, 0.765], ["Al", 0.4869, 0.3966, 0.8385], ["Al", 0.5452, 0.4137, 0.6873], ["Al", 0.0959, 0.4339, 0.6604], ["O", 0.1186, 0.7777, 0.7248], ["O", 0.1862, 0.5386, 0.5343], ["Al", 0.9159, 0.0847, 0.6666], ["O", 0.0273, 0.2442, 0.817], ["O", 0.7178, 0.7683, 0.6595], ["O", 0.5294, 0.0845, 0.4834], ["Al", 0.3654, 0.3494, 0.9252], ["O", 0.8302, 0.8667, 0.4813], ["Al", 0.608, 0.8209, 0.7697], ["O", 0.3106, 0.8912, 0.6003], ["Al", 0.8752, 0.4229, 0.9286], ["O", 0.6439, 0.4333, 0.8424], ["O", 0.6907, 0.6976, 0.786], ["O", 0.7629, 0.2184, 0.8116], ["O", 0.2709, 0.2494, 0.8991], ["O", 0.7239, 0.0163, 0.9407], ["O", 0.7686, 0.396, 0.9652], ["Al", 0.3451, 0.2867, 0.6295], ["Al", 0.2133, 0.6635, 0.7093], ["O", 0.6017, 0.7796, 0.5518], ["O", 0.321, 0.1508, 0.604], ["O", 0.802, 0.9893, 0.8507], ["O", 0.9634, 0.7435, 0.6529], ["Y", 0.9945, 0.8608, 0.5881], ["Al", 0.3388, 0.104, 0.9011], ["Al", 0.6279, 0.1631, 0.5161], ["O", 0.4889, 0.046, 0.8969], ["O", 0.1207, 0.9081, 0.6413], ["O", 0.8549, 0.0611, 0.7666], ["Al", 0.1404, 0.9825, 0.8991], ["Al", 0.0184, 0.3171, 0.7688], ["O", 0.36, 0.7803, 0.5118], ["O", 0.1155, 0.633, 0.9747], ["Al", 0.532, 0.4166, 0.5271], ["O", 0.6711, 0.634, 0.9751], ["O", 0.4611, 0.7143, 0.938], ["O", 0.627, 0.1939, 0.7429], ["O", 0.0731, 0.4778, 0.6073], ["O", 0.8274, 0.5542, 0.6272], ["O", 0.9087, 0.2285, 0.5671], ["Al", 0.7855, 0.6875, 0.9411], ["Al", 0.035, 0.1819, 0.593], ["O", 0.2704, 0.6354, 0.8874], ["Al", 0.6627, 0.8258, 0.6089], ["O", 0.4822, 0.3011, 0.6553], ["O", 0.3293, 0.6173, 0.7437], ["O", 0.1512, 0.2779, 0.5676], ["O", 0.8961, 0.0309, 0.6147], ["Y", 0.6359, 0.0827, 0.8332], ["O", 0.1008, 0.9303, 0.8021], ["O", 0.0922, 0.4515, 0.7767], ["Y", 0.0878, 0.6534, 0.9065], ["O", 0.8698, 0.3329, 0.7482], ["O", 0.1368, 0.8114, 0.5382], ["Al", 0.5015, 0.2645, 0.762], ["Al", 0.7876, 0.5043, 0.503], ["O", 0.3366, 0.8269, 0.8323], ["Al", 0.861, 0.1465, 0.5245], ["O", 0.7286, 0.7628, 0.8968], ["Al", 0.7507, 0.0655, 0.599], ["O", 0.3635, 0.4494, 0.8085], ["O", 0.9721, 0.059, 0.5049], ["O", 0.5713, 0.9005, 0.8146], ["O", 0.4912, 0.4081, 0.738], ["Al", 0.4043, 0.5874, 0.9094], ["O", 0.4799, 0.5459, 0.6659], ["O", 0.7045, 0.2024, 0.6168], ["O", 0.5662, 0.4755, 0.5813], ["O", 0.2505, 0.0331, 0.8601], ["O", 0.4852, 0.5687, 0.5095], ["Y", 0.2762, 0.4022, 0.7476], ["O", 0.1229, 0.2526, 0.7354], ["O", 0.0071, 0.354, 0.9468], ["Al", 0.4451, 0.5248, 0.6098], ["Al", 0.8375, 0.4265, 0.7035], ["O", 0.5032, 0.2515, 0.8168], ["O", 0.3182, 0.7214, 0.6726], ["O", 0.0441, 0.643, 0.4744], ["O", 0.9479, 0.9581, 0.6984], ["Y", 0.8665, 0.9275, 0.9088], ["O", 0.6077, 0.1363, 0.9868], ["O", 0.8671, 0.35, 0.8801], ["O", 0.4995, 0.6482, 0.8581], ["Al", 0.1571, 0.1955, 0.6872], ["O", 0.9081, 0.8012, 0.7621], ["Al", 0.0623, 0.7986, 0.7779], ["O", 0.374, 0.9443, 0.452], ["Y", 0.9595, 0.0675, 0.8232], ["O", 0.3133, 0.0137, 0.5336], ["Al", 0.5927, 0.87, 0.6851], ["O", 0.3232, 0.4798, 0.9525], ["O", 0.8331, 0.5883, 0.7154], ["O", 0.2588, 0.0074, 0.9376], ["O", 0.0986, 0.1344, 0.9766], ["O", 0.5217, 0.8076, 0.6383], ["O", 0.0724, 0.4917, 0.8656], ["O", 0.2526, 0.0734, 0.6797], ["O", 0.4265, 0.3794, 0.4763], ["O", 0.1133, 0.6776, 0.8069], ["O", 0.4017, 0.6628, 0.5881], ["O", 0.2183, 0.3218, 0.662], ["Al", 0.259, 0.9494, 0.8121], ["Y", 0.3161, 0.6387, 0.8204], ["Al", 0.737, 0.3101, 0.8555], ["Al", 0.2744, 0.8712, 0.5461], ["O", 0.8428, 0.4704, 0.5525], ["Al", 0.2303, 0.015, 0.6256], ["O", 0.0407, 0.1703, 0.651], ["O", 0.5571, 0.2711, 0.5435], ["O", 0.9805, 0.6732, 0.5626], ["Al", 0.4719, 0.6966, 0.5379], ["Al", 0.3647, 0.0575, 0.7214], ["O", 0.5264, 0.7649, 0.725], ["Y", 0.7294, 0.383, 0.6031], ["Al", 0.7821, 0.1975, 0.7536], ["Al", 0.3791, 0.7767, 0.6261], ["O", 0.3755, 0.2102, 0.7362], ["O", 0.1659, 0.5272, 0.695], ["Al", 0.0968, 0.6605, 0.5252], ["O", 0.4448, 0.439, 0.8903], ["O", 0.4566, 0.2426, 0.9479], ["O", 0.8772, 0.4298, 0.4644], ["Al", 0.0436, 0.8455, 0.6817], ["O", 0.0213, 0.0808, 0.8901], ["O", 0.7287, 0.0673, 0.5442], ["O", 0.7592, 0.6597, 0.4953], ["O", 0.6583, 0.2081, 0.8875], ["Al", 0.0334, 0.5427, 0.8159], ["Al", 0.5997, 0.1295, 0.9301], ["O", 0.0654, 0.8479, 0.8994], ["Al", 0.8431, 0.9332, 0.7387], ["O", 0.8026, 0.1487, 0.695], ["Al", 0.2421, 0.1496, 0.5531], ["Al", 0.832, 0.6673, 0.6643], ["O", 0.8836, 0.5841, 0.8086], ["O", 0.3306, 0.4206, 0.5983]]}, "structure_after_r2scan": {"lattice_angstrom": [[11.336, 0.0, 0.0], [0.0, 11.336, 0.0], [0.0, 0.0, 31.803]], "sites_fractional": [["Ga", 0.9508, 0.9668, 0.458], ["Ga", 0.3047, 0.282, 0.4547], ["Ga", 0.0049, 0.5043, 0.4425], ["Ga", 0.3035, 0.7817, 0.4525], ["Ga", 0.5135, 0.9986, 0.43], ["Ga", 0.7809, 0.2887, 0.4418], ["Ga", 0.5117, 0.49, 0.4532], ["Ga", 0.7932, 0.7324, 0.4452], ["As", 0.1445, 0.3723, 0.4087], ["As", 0.3819, 0.1411, 0.3976], ["As", 0.1203, 0.8711, 0.4135], ["As", 0.3894, 0.6279, 0.4073], ["As", 0.6287, 0.3814, 0.3991], ["As", 0.881, 0.123, 0.404], ["As", 0.646, 0.8601, 0.4011], ["As", 0.8879, 0.6186, 0.3927], ["Ga", 0.0092, 0.2485, 0.3595], ["Ga", 0.2439, 0.0012, 0.3608], ["Ga", 0.011, 0.7599, 0.3571], ["Ga", 0.2546, 0.5044, 0.3598], ["Ga", 0.508, 0.2584, 0.3538], ["Ga", 0.756, 0.0052, 0.3567], ["Ga", 0.5032, 0.7501, 0.3569], ["Ga", 0.7486, 0.5008, 0.3537], ["As", 0.125, 0.125, 0.3119], ["As", 0.375, 0.375, 0.3119], ["As", 0.125, 0.625, 0.3119], ["As", 0.375, 0.875, 0.3119], ["As", 0.625, 0.125, 0.3119], ["As", 0.875, 0.375, 0.3119], ["As", 0.625, 0.625, 0.3119], ["As", 0.875, 0.875, 0.3119], ["Ga", 0.0, 0.0, 0.2673], ["Ga", 0.25, 0.25, 0.2673], ["Ga", 0.0, 0.5, 0.2673], ["Ga", 0.25, 0.75, 0.2673], ["Ga", 0.5, 0.0, 0.2673], ["Ga", 0.75, 0.25, 0.2673], ["Ga", 0.5, 0.5, 0.2673], ["Ga", 0.75, 0.75, 0.2673], ["As", 0.125, 0.375, 0.2228], ["As", 0.375, 0.125, 0.2228], ["As", 0.125, 0.875, 0.2228], ["As", 0.375, 0.625, 0.2228], ["As", 0.625, 0.375, 0.2228], ["As", 0.875, 0.125, 0.2228], ["As", 0.625, 0.875, 0.2228], ["As", 0.875, 0.625, 0.2228], ["Ga", 0.0, 0.25, 0.1782], ["Ga", 0.25, 0.0, 0.1782], ["Ga", 0.0, 0.75, 0.1782], ["Ga", 0.25, 0.5, 0.1782], ["Ga", 0.5, 0.25, 0.1782], ["Ga", 0.75, 0.0, 0.1782], ["Ga", 0.5, 0.75, 0.1782], ["Ga", 0.75, 0.5, 0.1782], ["As", 0.125, 0.125, 0.1337], ["As", 0.375, 0.375, 0.1337], ["As", 0.125, 0.625, 0.1337], ["As", 0.375, 0.875, 0.1337], ["As", 0.625, 0.125, 0.1337], ["As", 0.875, 0.375, 0.1337], ["As", 0.625, 0.625, 0.1337], ["As", 0.875, 0.875, 0.1337], ["Ga", 0.9951, 0.0034, 0.0858], ["Ga", 0.249, 0.2505, 0.089], ["Ga", 0.0032, 0.4964, 0.0908], ["Ga", 0.2473, 0.7572, 0.0862], ["Ga", 0.4991, 0.993, 0.0866], ["Ga", 0.7484, 0.2495, 0.0881], ["Ga", 0.4893, 0.5068, 0.0907], ["Ga", 0.7491, 0.7498, 0.0878], ["As", 0.1288, 0.3806, 0.0445], ["As", 0.3576, 0.1129, 0.0443], ["As", 0.1144, 0.8736, 0.0384], ["As", 0.3738, 0.6283, 0.0416], ["As", 0.6032, 0.3717, 0.0494], ["As", 0.8745, 0.1352, 0.0395], ["As", 0.6202, 0.8626, 0.0388], ["As", 0.8716, 0.6101, 0.048], ["Ga", 0.0172, 0.2586, 0.996], ["Ga", 0.2091, 0.03, 0.9942], ["Ga", 0.9987, 0.7186, 0.0007], ["Ga", 0.2311, 0.5201, 0.9977], ["Ga", 0.4984, 0.229, 0.0063], ["Ga", 0.7261, 0.0175, 0.0008], ["Ga", 0.524, 0.7025, 0.9914], ["Ga", 0.7311, 0.4883, 0.0076], ["O", 0.6943, 0.8721, 0.7309], ["O", 0.8444, 0.5567, 0.912], ["Y", 0.6099, 0.1202, 0.6753], ["Al", 0.4336, 0.6319, 0.7041], ["Al", 0.9304, 0.5175, 0.5893], ["Y", 0.0648, 0.2707, 0.8851], ["O", 0.4915, 0.972, 0.6962], ["O", 0.8864, 0.7612, 0.9595], ["O", 0.6502, 0.4267, 0.4906], ["O", 0.1194, 0.0316, 0.5828], ["Al", 0.1774, 0.4042, 0.5722], ["Al", 0.8265, 0.6319, 0.7656], ["O", 0.2798, 0.1791, 0.4998], ["Al", 0.7453, 0.776, 0.5276], ["O", 0.7945, 0.8157, 0.5776], ["O", 0.6597, 0.9476, 0.6331], ["Y", 0.501, 0.8084, 0.8774], ["O", 0.9575, 0.3642, 0.6764], ["O", 0.6921, 0.3658, 0.68], ["Y", 0.7063, 0.5871, 0.8512], ["Al", 0.3655, 0.049, 0.4897], ["O", 0.7554, 0.1963, 0.4894], ["O", 0.3165, 0.952, 0.7652], ["Al", 0.4849, 0.3711, 0.8391], ["Al", 0.5404, 0.3867, 0.6871], ["Al", 0.0937, 0.4066, 0.6615], ["O", 0.1157, 0.7487, 0.7258], ["O", 0.1757, 0.5102, 0.5346], ["Al", 0.9121, 0.0571, 0.6685], ["O", 0.0236, 0.2196, 0.819], ["O", 0.7121, 0.7362, 0.659], ["O", 0.5212, 0.0709, 0.4863], ["Al", 0.3624, 0.3275, 0.926], ["O", 0.8267, 0.8546, 0.483], ["Al", 0.6079, 0.7928, 0.7699], ["O", 0.3083, 0.8705, 0.6003], ["Al", 0.8683, 0.407, 0.9286], ["O", 0.642, 0.4068, 0.843], ["O", 0.6889, 0.6687, 0.7868], ["O", 0.7625, 0.1916, 0.8127], ["O", 0.2696, 0.2257, 0.9002], ["O", 0.7206, 0.9979, 0.9422], ["O", 0.7724, 0.3822, 0.9692], ["Al", 0.3393, 0.261, 0.6297], ["Al", 0.2116, 0.6361, 0.7098], ["O", 0.5975, 0.7595, 0.5528], ["O", 0.3135, 0.1264, 0.6035], ["O", 0.8016, 0.9655, 0.8519], ["O", 0.9574, 0.7144, 0.6546], ["Y", 0.9904, 0.8328, 0.5899], ["Al", 0.3342, 0.0795, 0.9006], ["Al", 0.6266, 0.1457, 0.517], ["O", 0.4841, 0.0228, 0.8991], ["O", 0.1184, 0.878, 0.6426], ["O", 0.8543, 0.0319, 0.7681], ["Al", 0.1378, 0.9587, 0.8993], ["Al", 0.0156, 0.2903, 0.77], ["O", 0.3564, 0.7635, 0.512], ["O", 0.1135, 0.6202, 0.9739], ["Al", 0.5308, 0.4016, 0.5269], ["O", 0.6665, 0.621, 0.9778], ["O", 0.4582, 0.6913, 0.9384], ["O", 0.6246, 0.1614, 0.7456], ["O", 0.0675, 0.4518, 0.6088], ["O", 0.822, 0.5204, 0.6285], ["O", 0.8982, 0.2083, 0.5697], ["Al", 0.7712, 0.6713, 0.9398], ["Al", 0.0212, 0.1513, 0.5957], ["O", 0.2702, 0.6072, 0.8869], ["Al", 0.6576, 0.7986, 0.6095], ["O", 0.4767, 0.2743, 0.6552], ["O", 0.3282, 0.5925, 0.7442], ["O", 0.1379, 0.2514, 0.5693], ["O", 0.8944, 0.0108, 0.6153], ["Y", 0.6349, 0.0574, 0.833], ["O", 0.0997, 0.901, 0.8033], ["O", 0.0913, 0.4239, 0.7779], ["Y", 0.0923, 0.6322, 0.9048], ["O", 0.8664, 0.3045, 0.7495], ["O", 0.1314, 0.7839, 0.5412], ["Al", 0.4992, 0.2358, 0.7628], ["Al", 0.7856, 0.4894, 0.5029], ["O", 0.3403, 0.8042, 0.8356], ["Al", 0.8567, 0.1296, 0.5253], ["O", 0.704, 0.7453, 0.8972], ["Al", 0.7464, 0.0379, 0.5996], ["O", 0.3632, 0.426, 0.809], ["O", 0.972, 0.0472, 0.5059], ["O", 0.5746, 0.8745, 0.8147], ["O", 0.4882, 0.3779, 0.7379], ["Al", 0.4052, 0.5635, 0.9091], ["O", 0.4744, 0.5193, 0.6659], ["O", 0.6978, 0.1727, 0.6186], ["O", 0.5581, 0.459, 0.5813], ["O", 0.2445, 0.0106, 0.86], ["O", 0.4822, 0.5533, 0.5089], ["Y", 0.2746, 0.3757, 0.7488], ["O", 0.1213, 0.2227, 0.7377], ["O", 0.0059, 0.3505, 0.9474], ["Al", 0.4358, 0.5023, 0.6097], ["Al", 0.833, 0.396, 0.7038], ["O", 0.4994, 0.2259, 0.8177], ["O", 0.3142, 0.6959, 0.6729], ["O", 0.0348, 0.6275, 0.4762], ["O", 0.9447, 0.929, 0.6992], ["Y", 0.8656, 0.9129, 0.9105], ["O", 0.6098, 0.1249, 0.9882], ["O", 0.8619, 0.3219, 0.8829], ["O", 0.4988, 0.6204, 0.8594], ["Al", 0.1551, 0.168, 0.6891], ["O", 0.9061, 0.7719, 0.7635], ["Al", 0.0605, 0.7698, 0.779], ["O", 0.3712, 0.9319, 0.4523], ["Y", 0.9605, 0.0411, 0.8242], ["O", 0.2924, 0.9915, 0.5319], ["Al", 0.591, 0.8429, 0.6852], ["O", 0.3225, 0.4594, 0.9537], ["O", 0.8276, 0.5585, 0.716], ["O", 0.2517, 0.9889, 0.9383], ["O", 0.1068, 0.1398, 0.9765], ["O", 0.5162, 0.7827, 0.6389], ["O", 0.0652, 0.4665, 0.8672], ["O", 0.2505, 0.046, 0.6803], ["O", 0.4297, 0.3611, 0.4777], ["O", 0.1128, 0.651, 0.809], ["O", 0.3935, 0.641, 0.5881], ["O", 0.2152, 0.2937, 0.6634], ["Al", 0.2588, 0.9209, 0.8134], ["Y", 0.3211, 0.6177, 0.8205], ["Al", 0.7348, 0.2837, 0.8562], ["Al", 0.2672, 0.8483, 0.5467], ["O", 0.8362, 0.4471, 0.5522], ["Al", 0.2241, 0.9897, 0.6263], ["O", 0.0377, 0.1413, 0.6536], ["O", 0.5729, 0.2606, 0.5462], ["O", 0.9745, 0.6458, 0.5649], ["Al", 0.4666, 0.6781, 0.5384], ["Al", 0.3622, 0.0276, 0.7221], ["O", 0.5252, 0.7373, 0.7254], ["Y", 0.7176, 0.3509, 0.6], ["Al", 0.7805, 0.1685, 0.7547], ["Al", 0.3734, 0.7541, 0.6264], ["O", 0.3737, 0.1795, 0.7373], ["O", 0.1666, 0.499, 0.6959], ["Al", 0.0894, 0.6352, 0.5269], ["O", 0.4433, 0.414, 0.8909], ["O", 0.4597, 0.2261, 0.9488], ["O", 0.8744, 0.4159, 0.4639], ["Al", 0.0401, 0.8157, 0.6827], ["O", 0.0161, 0.056, 0.8925], ["O", 0.7255, 0.0471, 0.5446], ["O", 0.7575, 0.6454, 0.4957], ["O", 0.6546, 0.1831, 0.8877], ["Al", 0.0325, 0.5155, 0.8167], ["Al", 0.5932, 0.1117, 0.9313], ["O", 0.0634, 0.8246, 0.8997], ["Al", 0.8418, 0.9042, 0.7399], ["O", 0.7994, 0.1203, 0.697], ["Al", 0.228, 0.1264, 0.5539], ["Al", 0.8264, 0.6358, 0.6647], ["O", 0.8829, 0.5556, 0.8088], ["O", 0.3223, 0.3957, 0.5989]]}, "definitions": "The barrier for holes is the channel's valence edge less the insulator's, and that for electrons is the insulator's conduction edge less the channel's. By our own rule, the glass's valence edge passes over one filled level for every 20 anions, which in oxides usually puts it 0.2 to 0.7 eV under the highest, and with nitrogen can put it further. Its conduction edge passes over up to as many empty levels that are spread over fewer than ten atoms.", "run_times": ["r²SCAN and HSE06 on the channel's crystal in our DFT code (8 atoms): 46 s on 16 vCPUs (Intel Xeon).", "melt, quench and vibrations of the glass with PET-MAD, 6 runs (115 atoms): 1,023 to 2,769 s each on 4 vCPUs (AMD EPYC, Intel Xeon).", "r²SCAN relaxation of the glass in our DFT code, 6 runs (115 atoms): 111 to 410 s each on 16 vCPUs (AMD EPYC, Intel Xeon).", "levels of the glass in our DFT code, once with HSE06 and twice with dielectric-dependent PBE0, 6 runs (115 atoms): 162 to 197 s each on 16 vCPUs (AMD EPYC).", "melt and quench of the insulator on the channel with PET-MAD, 10 runs (250 atoms): 612 to 1,715 s each on 16 vCPUs (AMD EPYC, Intel Xeon).", "r²SCAN relaxation of the stack in our DFT code, 10 runs (250 atoms): 239 to 473 s each on 16 vCPUs (AMD EPYC, Intel Xeon)."]}